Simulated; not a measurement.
{"material": "amorphous Al₇₀Nb₂₄La₆ oxide", "nominal_atomic_percent": {"Al": 25.55, "La": 2.19, "Nb": 8.76, "O": 63.5}, "how_its_cells_were_made": "The learned potential PET-MAD-S 1.6 cooled 6 melts of about 100 atoms (starting temperature 3500 to 4000 K) at 77 to 88 K/ps, with its pressure corrected to DFT's, to 45% of their starting temperature, and then to 300 K in a few ps. VASP, in r²SCAN+rVV10 without spin, then relaxed each glass's atoms and volume at 0 K. Springs kept the hot anions from pairing. So fast a quench leaves more disorder than a real glass has, and the composition may really crystallise or unmix.", "cell": "Number 2 of 6. One cell's values scatter about the glass's.", "atoms_in_the_cell": {"Al": 27, "La": 2, "Nb": 9, "O": 66}, "structure": {"method": "A learned potential's quench, last relaxed in r²SCAN+rVV10 by our DFT code.", "cubic_cell_side_angstrom": 10.924, "positions_angstrom": {"Al": [[4.29, 6.78, 7.87], [10.41, 0.2, 1.53], [9.86, 6.02, 2.79], [3.74, 1.4, 3.45], [7.78, 9.6, 1.45], [4.95, 9.99, 1.63], [2.3, 9.48, 0.74], [0.27, 8.38, 4.79], [7.54, 7.09, 3.59], [9.57, 4.61, 8.62], [4.93, 7.03, 0.1], [3.1, 9.16, 3.78], [8.25, 7.04, 0.19], [4.15, 1.42, 0.35], [0.24, 4.82, 0.18], [6.68, 1.57, 2.21], [1.08, 6.29, 7.05], [9.19, 2.18, 10.86], [6.76, 2.6, 10.15], [1.17, 7.31, 1.86], [3.29, 4.22, 6.85], [7.13, 5.73, 9.13], [0.62, 8.75, 8.02], [6.3, 4.21, 7.46], [2.2, 6.78, 9.84], [0.12, 10.79, 9.87], [4.72, 1.86, 8.25]], "La": [[9.32, 4.21, 5.54], [7.88, 10.51, 8.91]], "Nb": [[0.73, 1.99, 7.66], [3.03, 4.3, 1.24], [5.78, 4.18, 4.1], [3.09, 5.9, 4.14], [8.26, 9.87, 4.35], [3.86, 9.88, 7.8], [0.88, 0.38, 4.82], [0.47, 2.72, 2.83], [6.04, 0.81, 5.6]], "O": [[1.73, 9.43, 4.84], [6.22, 1.53, 7.34], [4.11, 4.77, 5.4], [7.54, 2.35, 0.79], [10.0, 3.77, 10.23], [6.49, 10.8, 1.22], [4.29, 5.47, 0.61], [1.81, 7.86, 0.23], [9.57, 0.4, 10.76], [7.94, 8.24, 5.05], [0.79, 10.35, 0.51], [4.15, 10.46, 3.18], [7.15, 8.78, 2.89], [0.61, 0.56, 2.9], [1.04, 3.77, 1.3], [4.94, 2.08, 4.63], [2.83, 5.75, 7.59], [0.04, 2.23, 4.74], [8.85, 6.01, 4.28], [8.23, 8.8, 10.91], [6.44, 4.1, 9.43], [4.76, 8.36, 1.16], [6.9, 3.18, 3.09], [6.72, 3.85, 5.75], [2.2, 5.94, 2.42], [2.11, 8.84, 2.37], [0.86, 1.39, 9.4], [3.23, 2.85, 0.12], [5.29, 1.63, 9.93], [0.48, 0.39, 6.72], [10.63, 5.24, 7.34], [9.09, 10.31, 2.38], [4.63, 3.5, 7.69], [3.61, 10.68, 0.52], [3.91, 8.2, 6.95], [0.04, 7.43, 3.33], [10.05, 2.84, 7.65], [4.08, 4.42, 2.98], [7.75, 10.73, 6.03], [10.45, 4.33, 3.27], [2.58, 0.92, 4.78], [8.05, 4.72, 7.72], [4.83, 10.45, 5.96], [8.11, 1.82, 9.36], [0.35, 7.9, 6.46], [3.91, 7.2, 9.55], [1.85, 5.2, 10.49], [5.85, 5.99, 7.81], [2.09, 9.6, 8.61], [10.74, 6.21, 1.16], [7.03, 0.58, 3.78], [2.41, 2.54, 2.85], [10.17, 9.86, 4.73], [0.99, 7.15, 8.67], [8.83, 6.06, 9.72], [1.63, 5.88, 5.28], [10.27, 9.73, 8.71], [1.92, 3.21, 6.92], [6.19, 5.96, 3.81], [4.87, 1.7, 1.96], [3.39, 0.87, 7.83], [3.77, 7.58, 4.2], [5.37, 9.89, 8.8], [6.57, 6.73, 10.5], [8.34, 6.63, 1.93], [10.1, 2.03, 1.55]]}}, "density": {"method": "The volume that VASP's r²SCAN+rVV10 gave after the learned potential's quench.", "known_error": "It was 4% from the measured density (root mean square) in 45 oxide glasses and dense films.", "g_per_cm3": 3.69}, "thermal_conductivity": {"method": "Calculated by the harmonic theory of Allen and Feldman, in r²SCAN+rVV10 without spin, by our plane-wave PAW DFT code. That relaxed the cell's atoms again at its volume, to 0.003 eV/Å, and found its force constants by perturbation theory, at 500 eV and Γ. They were interpolated to 4×4×4 wavevectors, with the long-ranged forces of the Born charges. A mode's diffusivity sums its couplings to the others by the heat flux, and we gave that sum's delta function a Gaussian's standard deviation of 1.3 meV, which is four spacings of the lower half of the modes. The modes have Bose–Einstein statistics, and the structure is frozen at every temperature. Anharmonicity, the long free paths of sound waves, any electrons' heat and a film's interfaces are left out.", "known_error": "It usually reads low, and it failed its check on films. For about 55 bulk oxide glasses at room temperature, it gave a median 0.8 of the measured value, and 0.65 to 1.1 for eight in ten. About a quarter of those were measured as diffusivities, which we multiplied by our own heat capacities. For 19 oxide and nitride films the median was 0.8 too, but that range was 0.5 to 1.6, and it predicted the changes between one laboratory's films no better than assuming none. In–Zn and In–Ga–Zn oxides read 0.45 to 0.75, and no oxide of Hf or Zr could be checked. Other temperatures are nearly unchecked, and the cold values can be much lower still, as Si₃N₄'s was at 100 K.", "at_300_k_w_per_m_k": 0.984, "along_x_y_and_z_at_300_k_w_per_m_k": [1.01, 1.05, 0.892], "by_temperature_w_per_m_k": {"100 K": 0.418, "150 K": 0.624, "200 K": 0.78, "250 K": 0.897, "300 K": 0.984, "400 K": 1.1, "500 K": 1.17, "600 K": 1.21}}, "dielectric_response": {"method": "Perturbation theory in r²SCAN+rVV10 by our DFT code, on a shifted 2×2×2 mesh, with the ions' part from the harmonic modes at Γ. One soft mode can dominate that part in a cell.", "known_error": "These weren't themselves checked against measurements. In 356 oxide cells both constants were a median 2% above those of a method in VASP, whose static constant erred by about 25% against measured oxides. That one was 1.6 to 1.8 times too high for five of nine films with much La or Zr, and only 0.4 to 0.6 of the four highest measured constants, those of Nb₂O₅, SrTa₂O₆, LaLuO₃ and a bismuth borate.", "electronic_dielectric_constant": 3.25, "static_dielectric_constant": 12.1, "mean_born_charges_e": {"Al": 2.9, "La": 4.11, "Nb": 4.89, "O": -1.98}}, "run_times": ["r²SCAN+rVV10 relaxation, perturbation theory with a field and Allen–Feldman sums in our DFT code (104 atoms): 463 s on 16 vCPUs (AMD EPYC)."]}